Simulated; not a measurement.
{"formula": "Na2TeF6", "space_group": "P-31m", "property": "effective masses", "method": {"name": "r²SCAN without spin–orbit coupling or phonons, as the bare bands' conductivity masses, averaged over each edge's carriers at 300 K", "program": "The DFT code and BoltzTraP2 26.3.1", "known_error": "We have no test on bands as narrow as its holes', whose masses depend strongly on the functional, and whose real carriers often hop as small polarons, while in our tests the electrons' masses of 12 semiconductors were 8% off HSE06's."}, "notes": ["A carrier's mass is the harmonic mean over directions.", "The distance to the next band is the least at one k-point, among the states within 0.1 eV of the edge.", "Spin–orbit coupling on its heavy atoms can change the masses markedly.", "Coordinates of k are in the reciprocal axes of the conventional cell.", "The remaining notes are on the crystal's structure and ground state.", "The gap of a halide in r²SCAN is typically 25 to 35% too narrow, by our tests.", "With spin–orbit coupling a gap in r²SCAN is usually too narrow, so it needn't be nearer the real one than the gap without."], "values": {"electron_mass_mₑ": 1.3, "electron_masses_by_direction_mₑ": {"in the ab plane": 1.3, "along c": 1.4}, "electron_density_of_states_mass_mₑ": 1.3, "effective_density_of_conduction_states_at_300_K_per_cm3": 3.5e+19, "conduction_bottom_at": "A", "distance_to_the_next_conduction_band_eV": 0.8, "hole_mass_mₑ": 3.7, "hole_masses_by_direction_mₑ": {"in the ab plane": 4.3, "along c": 2.9}, "hole_density_of_states_mass_mₑ": 6.1, "effective_density_of_valence_states_at_300_K_per_cm3": 3.8e+20, "valence_top_at": "near k = (0.66, −0.33, 0.19)", "distance_to_the_next_valence_band_eV": 2.61}, "structure": {"cell": {"a": 5.547, "c": 4.851}, "sites": [["Na", "2c", "1/3", "2/3", 0], ["Te", "1b", 0, 0, 0.5], ["F", "6k", 0.309, 0, 0.2544]], "relaxed_in": "r²SCAN", "starting_structure": "a calculated one, made by putting other elements into a structure from the Materials Project or the Crystallography Open Database and relaxing it with the learned potential PET-OMat"}, "ground_state": {"method": "r²SCAN", "program": "dft", "energy_above_hull_meV_per_atom": 64, "magnetic_order": "none"}, "run_times": {"this_property": ["r²SCAN single point with band energies, 2 runs (9 atoms, 80 k-points): 4 s (bands at 1 k-point) and 9 s (bands at 70 k-points) on 4 vCPUs (Intel Xeon).", "r²SCAN single point with band energies, 3 runs (9 atoms, 80 k-points): from 6 s (bands at 236 k-points) to 11 s (bands at 320 k-points) on 16 vCPUs (Intel Xeon), summing to 28 s.", "BoltzTraP2, band interpolation and Boltzmann transport (9 atoms, 3 bands, 274 irreducible k-points): 3 s on 4 vCPUs (AMD EPYC).", "Together these used 8.5 vCPU-minutes."]}}